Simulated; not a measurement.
{"formula": "Hf4Ni3Al16", "space_group": "P4/mmm", "property": "Bader charges", "method": {"name": "r²SCAN, with Bader's analysis of the density", "program": "our DFT code", "known_error": "In our tests on over 100 crystals, our DFT code's and VASP's mean charges of an element differed by 0.01 e in the median, and by about 0.3 e at most, in perchlorates, where our DFT code's match a calculation with all the electrons."}, "notes": ["Sites are numbered by element in the order of the structure's list, and are given only where an element's atoms differ by 0.05 e or more.", "A Bader charge is not an oxidation state: in a salt it's usually smaller, and in an alloy it also counts how the atoms share the space.", "Our own script averages the atoms' charges, and gives any maximum of the density on a bond between two like atoms of a non-metal or metalloid to those atoms.", "Electrons between the atoms, as in an electride, count as an atom's unless the density has a maximum there.", "The values leave out spin–orbit coupling."], "structure": {"cell": {"a": 5.848, "c": 10.763}, "sites": [["Hf", "4i", 0, 0.5, 0.1884], ["Ni", "1a", 0, 0, 0], ["Ni", "2e", 0, 0.5, 0.5], ["Al", "2g", 0, 0, 0.2158], ["Al", "2h", 0.5, 0.5, 0.1957], ["Al", "4j", 0.2775, 0.2775, 0], ["Al", "8r", 0.2555, 0.2555, 0.378]], "relaxed_in": "r²SCAN", "starting_structure": "a calculated one from the Alexandria database"}, "values": {"mean_charges_e": {"Hf": 0.96, "Ni": -3.28, "Al": 0.38}, "charges_of_unlike_sites_e": {"Ni1": -3.1, "Ni2": -3.38, "Al1": -0.1, "Al2": -0.1, "Al3": 0.07, "Al4": 0.76}, "mean_basin_volumes_Å3": {"Hf": 16.6, "Ni": 26.4, "Al": 13.9}}, "ground_state": {"method": "r²SCAN", "program": "our DFT code", "energy_above_hull_meV_per_atom": 101, "magnetic_order": "none"}, "run_times": {"this_property": ["Our DFT code, r²SCAN single point with Bader charges (23 atoms, 294 k-points): 43 s on 16 vCPUs (Intel Xeon)."]}}